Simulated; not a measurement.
{"material": "amorphous SiO₂/largely crystalline HfO₂ with an oxide layer of 75% In and 25% Ti", "family": "dipole layers between amorphous silica and largely crystalline hafnia", "design": {"dopant": "In", "codopant": "Ti", "share": 25}, "added_cations_1e14_per_cm2": {"In": 5.44, "Ti": 1.81}, "method": "Learned potentials made this structure. NEP89 quenched the two films, and PET-MAD relaxed them, and then, with every mass set to 25 u, melted the middle of the stack at 5000 K, held it at 3200 K for 4.5 ps, cooled it to 1400 K in 9 ps and then to 100 K, and relaxed it. r²SCAN at 500 eV (PAW, Γ point, dipole correction) then relaxed it for up to 12 steps, towards 0.12 eV/Å. Atoms tagged 0 stayed where the potentials put them, and those tagged 2 moved as one body. The undoped stacks' and crystalline oxides' values were calculated beforehand in the DFT code, with the same PAW files. A threshold shift is the vacuum step of a blank, which is the same stack with a layer of HfO₂, less this stack's.", "check_against_measurements": "This method missed its check: for six elements, differences between mean shifts were 0.32 V off, where 0.25 was allowed and predicting no change gives 0.44. That supports a large change's direction, and not its size. The other quantities are unchecked. No measured shift was compared for In. Measured with Ti alone, in other stacks: about +0.25 V for 1 nm of its oxide (Maeng et al., Applied Physics Letters 96, 082905, 2010).", "limits": "There is no silicon channel, gate metal or fixed charge, and the layer was put at the interface by hand. The potentials have no explicit long-range electrostatics. PET-MAD's energies favour large dipoles more than r²SCAN's do, so it probably exaggerates differences between layers. The slab's free faces can set its gap. The melt's height is fixed by an assumed volume for each oxide, which the added thickness mostly repeats.", "note": "This is one small glass. Its step scatters from glass to glass by 0.6 to 1.2 V, depending on the layer, so only the mean of many is a prediction. A state's shares are as the DFT code divides it among the atoms, and another division would give other shares.", "zero_of_the_shifts": "The blank only adds HfO₂ to HfO₂, which should shift nothing, yet its vacuum step lies 0.26 ± 0.05 V from that of the stack with no layer, for an unknown cause. So the zero of these shifts is unsure by about that much, and those from the blank were mostly more negative than the measured ones. This layer's mean shift is negative from the blank and positive from the stack with no layer, so the calculation doesn't show which way it moves a threshold.", "threshold_shift_of_all_cells_V": {"mean": -0.043, "standard_error": 0.065, "cells": 127, "mean_from_the_stack_with_no_layer": 0.22}, "r2SCAN": {"vacuum_step_hafnia_less_silica_eV": -2.052, "slab_gap_eV": 3.056, "highest_filled_state_shares": {"O": 0.96, "Si": 0.02, "Hf": 0.01, "Ti": 0.0, "In": 0.01}, "lowest_empty_state_shares": {"O": 0.22, "Si": 0.0, "Hf": 0.04, "Ti": 0.68, "In": 0.06}, "threshold_shift_V": 1.285, "largest_force_left_eV_per_angstrom": 0.093, "dopants": {"In": {"effective_coordination_number": 5.14, "oxygen_bond_angstrom": 2.155, "share_of_its_oxygens_on_Si": 0.2, "share_of_its_oxygens_on_Hf": 0.84}, "Ti": {"effective_coordination_number": 4.24, "oxygen_bond_angstrom": 1.844, "share_of_its_oxygens_on_Si": 0.25, "share_of_its_oxygens_on_Hf": 0.38}}, "Si_O_Si_bridges": 43, "oxygens_on_one_Si": 10, "O_O_bonds": 0}, "structure_from_the_learned_potentials": {"cell_angstrom": [10.5, 10.5, 29.0], "elements": "O Si Si O O Si Si O O Si O O O O O O Si Si O O O O O Si O O O O O Si O O Si Si Si O O O O O Si O Si O O Si O Si O O O O O O Si Si Si O Si O Si O O O O O Si Si Si O O O O O Hf O O O O O Hf O Hf O Hf O O O O Hf O O O O O Hf O Hf Hf O Hf O O Hf Hf O O O O Hf O O Hf O O Hf Hf O Hf Hf O Hf Hf O O O Hf O O O O Hf O Hf O O Hf Hf O O O O O O O O O O Ti O In O O O In O O Ti O O In In In O In", "tags": "100010010110110111110011000011111010011100101100100110011100101100100111222212212121221211222221122221211212112212211212111111212112211222111111111111111111111111111", "positions_angstrom": [[0.146, 3.079, 10.121], [0.858, 0.258, 6.653], [0.683, 7.931, 6.305], [0.767, 7.976, 7.935], [6.25, 0.357, 12.013], [5.648, 7.048, 6.56], [1.409, 3.101, 6.718], [4.763, 5.877, 12.514], [6.904, 7.275, 5.508], [1.558, 2.811, 12.77], [0.047, 9.232, 12.792], [8.52, 2.298, 8.181], [6.596, 9.068, 13.978], [6.096, 5.934, 15.15], [2.857, 6.079, 8.025], [4.235, 0.257, 10.232], [2.916, 9.38, 13.611], [5.85, 0.26, 10.438], [9.704, 7.254, 11.216], [2.26, 8.919, 9.865], [10.346, 3.455, 6.46], [1.143, 9.414, 5.771], [1.779, 4.414, 13.096], [9.692, 8.839, 11.512], [4.306, 6.373, 5.904], [8.108, 4.556, 6.959], [7.948, 8.412, 7.592], [8.141, 2.042, 5.707], [8.154, 9.254, 11.77], [7.539, 2.538, 9.469], [9.34, 4.792, 11.411], [0.628, 5.803, 9.568], [3.834, 7.093, 11.976], [8.178, 8.204, 5.971], [7.372, 10.05, 12.947], [1.36, 10.481, 8.176], [1.685, 6.778, 5.777], [2.202, 2.331, 11.339], [6.44, 9.488, 9.597], [2.629, 10.082, 12.189], [8.206, 0.493, 6.261], [6.148, 6.028, 7.708], [9.64, 3.208, 11.359], [6.993, 0.261, 7.356], [1.792, 9.502, 14.769], [3.358, 9.556, 10.833], [1.627, 2.932, 8.305], [8.802, 3.104, 6.784], [10.196, 9.462, 10.053], [5.395, 8.51, 7.289], [6.852, 3.969, 9.21], [8.315, 2.418, 10.904], [2.788, 6.591, 10.854], [9.749, 0.4, 6.775], [2.838, 5.842, 6.431], [1.736, 3.074, 9.911], [9.668, 5.954, 10.305], [3.204, 7.783, 13.338], [6.639, 9.308, 8.024], [1.596, 1.596, 6.085], [1.864, 4.98, 14.632], [2.412, 4.269, 6.145], [4.461, 8.401, 11.235], [6.3, 1.559, 9.626], [9.667, 7.594, 5.782], [8.064, 9.692, 5.266], [2.263, 5.791, 9.549], [0.899, 9.18, 9.026], [7.376, 5.182, 8.276], [8.503, 5.975, 9.16], [10.423, 2.622, 12.672], [2.75, 4.314, 9.975], [4.431, 6.456, 21.922], [4.1, 8.205, 23.733], [2.952, 9.956, 23.307], [6.909, 4.706, 23.687], [8.356, 8.186, 19.758], [9.354, 8.208, 23.73], [6.952, 9.959, 21.728], [1.008, 7.039, 17.824], [0.288, 1.206, 22.201], [3.457, 6.289, 18.102], [5.545, 4.705, 22.209], [8.385, 2.511, 17.794], [2.955, 2.955, 23.305], [1.657, 4.711, 23.683], [7.015, 8.112, 16.437], [6.958, 6.45, 21.726], [6.109, 6.114, 18.016], [7.154, 9.921, 19.55], [4.428, 2.956, 21.914], [4.426, 9.958, 21.923], [9.679, 6.459, 21.918], [1.656, 1.206, 23.673], [9.353, 4.711, 23.734], [1.913, 10.006, 19.717], [4.245, 10.132, 14.204], [8.208, 6.456, 23.31], [5.543, 1.208, 22.212], [9.351, 1.202, 23.729], [8.206, 2.957, 23.316], [8.181, 4.618, 16.233], [1.703, 2.96, 21.721], [1.877, 3.048, 19.584], [7.364, 6.399, 19.683], [6.958, 2.956, 21.729], [1.42, 6.489, 14.877], [9.679, 2.96, 21.925], [1.004, 4.052, 15.633], [9.784, 1.066, 18.344], [9.672, 9.956, 21.912], [6.912, 8.205, 23.679], [1.748, 7.922, 16.108], [1.703, 9.953, 21.72], [1.707, 6.455, 21.721], [7.184, 2.832, 19.596], [9.843, 8.298, 18.24], [4.097, 1.21, 23.733], [1.576, 2.259, 16.25], [2.955, 6.455, 23.308], [0.716, 9.98, 18.159], [4.459, 4.65, 18.571], [1.952, 6.497, 19.57], [3.008, 1.153, 19.421], [0.598, 4.81, 19.741], [3.106, 4.687, 20.065], [0.294, 4.71, 22.206], [5.818, 3.085, 17.923], [1.659, 8.208, 23.678], [0.528, 1.269, 20.076], [0.523, 8.156, 20.071], [8.206, 9.955, 23.309], [6.909, 1.21, 23.688], [5.682, 9.464, 15.681], [5.885, 8.097, 20.031], [4.099, 4.702, 23.728], [0.292, 8.209, 22.202], [5.541, 8.207, 22.209], [2.233, 2.052, 14.065], [5.819, 1.224, 20.0], [8.577, 9.965, 18.002], [10.485, 1.102, 16.12], [3.063, 3.32, 17.907], [5.677, 9.925, 17.996], [3.456, 4.843, 15.039], [8.354, 0.455, 13.873], [5.82, 4.653, 20.113], [10.29, 8.535, 16.155], [5.007, 5.023, 14.13], [3.897, 8.479, 16.368], [4.602, 1.299, 18.071], [8.31, 4.566, 19.635], [6.03, 1.007, 15.847], [0.522, 2.812, 17.998], [10.078, 10.052, 14.65], [8.355, 1.144, 19.887], [8.765, 6.502, 17.9], [7.247, 6.353, 16.541], [3.046, 8.388, 19.575], [3.32, 1.25, 16.389], [9.61, 4.486, 17.928], [4.338, 1.661, 14.583], [4.661, 8.024, 18.296], [5.658, 3.274, 14.359], [7.104, 2.813, 16.09]]}, "structure_after_r2SCAN": {"cell_angstrom": [10.5, 10.5, 29.0], "elements": "O Si Si O O Si Si O O Si O O O O O O Si Si O O O O O Si O O O O O Si O O Si Si Si O O O O O Si O Si O O Si O Si O O O O O O Si Si Si O Si O Si O O O O O Si Si Si O O O O O Hf O O O O O Hf O Hf O Hf O O O O Hf O O O O O Hf O Hf Hf O Hf O O Hf Hf O O O O Hf O O Hf O O Hf Hf O Hf Hf O Hf Hf O O O Hf O O O O Hf O Hf O O Hf Hf O O O O O O O O O O Ti O In O O O In O O Ti O O In In In O In", "tags": "100010010110110111110011000011111010011100101100100110011100101100100111222212212121221211222221122221211212112212211212111111212112211222111111111111111111111111111", "positions_angstrom": [[0.111, 3.074, 10.1], [0.858, 0.258, 6.653], [0.683, 7.931, 6.305], [0.767, 7.976, 7.935], [6.167, 0.319, 12.026], [5.648, 7.048, 6.56], [1.409, 3.101, 6.718], [4.686, 5.655, 12.296], [6.904, 7.275, 5.508], [1.496, 2.575, 12.65], [0.009, 9.22, 12.708], [8.52, 2.298, 8.181], [6.611, 8.88, 13.851], [6.035, 5.611, 14.802], [2.857, 6.079, 8.025], [4.205, 0.188, 10.258], [2.795, 9.096, 13.543], [5.815, 0.244, 10.43], [9.688, 7.242, 11.17], [2.26, 8.874, 9.823], [10.346, 3.455, 6.46], [1.143, 9.414, 5.771], [1.8, 4.165, 12.94], [9.652, 8.828, 11.433], [4.306, 6.373, 5.904], [8.108, 4.556, 6.959], [7.948, 8.412, 7.592], [8.141, 2.042, 5.707], [8.133, 9.29, 11.698], [7.508, 2.524, 9.449], [9.324, 4.768, 11.412], [0.572, 5.732, 9.504], [3.788, 6.931, 11.868], [8.178, 8.204, 5.971], [7.31, 9.987, 12.904], [1.36, 10.481, 8.176], [1.685, 6.778, 5.777], [2.143, 2.126, 11.215], [6.428, 9.483, 9.597], [2.572, 9.905, 12.166], [8.206, 0.493, 6.261], [6.148, 6.028, 7.708], [9.599, 3.178, 11.331], [6.993, 0.261, 7.356], [1.682, 9.21, 14.704], [3.356, 9.447, 10.819], [1.627, 2.932, 8.305], [8.802, 3.104, 6.784], [10.172, 9.474, 10.012], [5.395, 8.51, 7.289], [6.852, 3.969, 9.21], [8.269, 2.398, 10.887], [2.673, 6.566, 10.781], [9.749, 0.4, 6.775], [2.838, 5.842, 6.431], [1.701, 3.018, 9.891], [9.648, 5.923, 10.287], [3.111, 7.524, 13.235], [6.639, 9.308, 8.024], [1.596, 1.596, 6.085], [1.833, 4.716, 14.48], [2.412, 4.269, 6.145], [4.446, 8.271, 11.201], [6.257, 1.554, 9.63], [9.667, 7.594, 5.782], [8.064, 9.692, 5.266], [2.204, 5.726, 9.501], [0.899, 9.18, 9.026], [7.376, 5.182, 8.276], [8.472, 5.979, 9.169], [10.357, 2.487, 12.604], [2.698, 4.269, 10.012], [4.186, 6.024, 21.653], [3.856, 7.774, 23.464], [2.708, 9.524, 23.038], [6.665, 4.274, 23.418], [8.114, 7.768, 19.494], [9.109, 7.777, 23.461], [6.708, 9.528, 21.458], [0.761, 6.588, 17.585], [0.044, 0.774, 21.932], [3.226, 5.88, 17.842], [5.301, 4.274, 21.94], [8.207, 2.106, 17.546], [2.711, 2.524, 23.036], [1.413, 4.28, 23.414], [6.916, 7.702, 16.24], [6.714, 6.018, 21.456], [5.894, 5.694, 17.716], [6.978, 9.515, 19.305], [4.184, 2.524, 21.645], [4.182, 9.527, 21.654], [9.435, 6.028, 21.648], [1.412, 0.774, 23.404], [9.108, 4.28, 23.465], [1.717, 9.595, 19.453], [4.176, 9.767, 14.092], [7.964, 6.025, 23.041], [5.299, 0.777, 21.943], [9.106, 0.77, 23.46], [7.962, 2.526, 23.046], [8.033, 4.217, 15.984], [1.458, 2.528, 21.452], [1.685, 2.633, 19.346], [7.127, 5.969, 19.418], [6.714, 2.525, 21.46], [1.334, 6.21, 14.685], [9.434, 2.528, 21.656], [0.962, 3.761, 15.446], [9.612, 0.666, 18.079], [9.428, 9.525, 21.643], [6.667, 7.774, 23.41], [1.596, 7.596, 15.973], [1.458, 9.522, 21.451], [1.463, 6.024, 21.452], [6.967, 2.426, 19.321], [9.612, 7.873, 17.983], [3.853, 0.779, 23.464], [1.506, 1.962, 16.072], [2.71, 6.024, 23.039], [0.543, 9.527, 17.892], [4.248, 4.241, 18.273], [1.721, 6.07, 19.313], [2.796, 0.751, 19.12], [0.369, 4.396, 19.55], [2.901, 4.257, 19.79], [0.049, 4.279, 21.937], [5.628, 2.698, 17.651], [1.415, 7.776, 23.408], [0.317, 0.823, 19.814], [0.291, 7.734, 19.813], [7.962, 9.524, 23.04], [6.665, 0.779, 23.419], [5.586, 9.089, 15.529], [5.651, 7.653, 19.783], [3.855, 4.27, 23.459], [0.048, 7.778, 21.933], [5.297, 7.776, 21.94], [2.146, 1.772, 13.917], [5.59, 0.812, 19.738], [8.401, 9.57, 17.76], [10.382, 0.794, 15.99], [2.819, 2.932, 17.624], [5.53, 9.495, 17.764], [3.425, 4.603, 14.892], [8.234, 0.396, 13.894], [5.582, 4.255, 19.838], [10.089, 8.148, 15.926], [4.913, 4.686, 13.85], [3.753, 8.097, 16.166], [4.46, 0.876, 17.81], [8.083, 4.145, 19.394], [5.897, 0.626, 15.685], [0.33, 2.455, 17.8], [9.934, 9.793, 14.581], [8.133, 0.741, 19.629], [8.56, 6.067, 17.684], [7.094, 5.934, 16.272], [2.821, 7.962, 19.316], [3.215, 0.905, 16.139], [9.42, 4.085, 17.701], [4.262, 1.301, 14.339], [4.461, 7.596, 18.065], [5.536, 2.925, 14.106], [7.044, 2.374, 15.757]]}, "run_times": ["melt and quench of 2 cells with the learned potential PET-MAD, 64 runs (165 atoms): 2,012 to 5,506 s each on 4 vCPUs (AMD EPYC, Intel Xeon).", "r²SCAN relaxation, 127 runs (165 atoms): 102 to 1,129 s each on 16 vCPUs (AMD EPYC, Intel Xeon).", "HSE06 single point, 4 runs (165 atoms): 474 to 1,427 s each on 16 vCPUs (AMD EPYC, Intel Xeon)."]}